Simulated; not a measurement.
{"formula": "Cu2HgSiSe2S2", "space_group": "C2", "property": "phonon spectrum", "method": {"name": "harmonic phonons by finite displacements in r²SCAN", "program": "The DFT code for the forces and phonopy 4.13 for the dynamical matrices, with our own scripts for the force constants, their interpolation and the sums", "known_error": "In our tests of r²SCAN on insulators without moments, the highest optical frequency at Γ, without any longitudinal shift, was typically 1.3% from the measured one (91 crystals) and the entropy at 298 K 1.2% (62), with nine in ten within about 6 and 4%, but one soft polar mode was 30% too low. Those tests had phonopy's usual interpolation, and not this one, which hasn't been tested against measurement. It's least sure for the softest sound waves, which it can make too stiff or too soft, and so for the displacements, above all in layers, chains or molecules."}, "notes": ["The force constants are from frozen waves at 6 distinct wavevectors, on a superlattice that is at least 11 Å across.", "The LO–TO splitting is from Born charges and ε∞ found by perturbation theory with r²SCAN.", "The optical frequencies at Γ are without the shift of the longitudinal modes.", "The sums over the modes are given whether or not the crystal survives to each temperature, and leave out anharmonicity and thermal expansion.", "An instability between the calculated wavevectors could be missed, as could a weak one to a uniform strain.", "The Debye temperature is that of a Debye spectrum with the same mean frequency, and can lie far from the usual one, which rests on the sound waves.", "Wavevectors q are in the reciprocal axes of the conventional cell.", "The values leave out spin–orbit coupling.", "The remaining notes are on the crystal's structure and ground state.", "r²SCAN puts Cu's and Ag's filled d levels too high, so such a compound's gap is typically 0.6 to 1.1 eV too narrow, and can close."], "values": {"has_imaginary_modes": false, "highest_frequency_cm-1": 501, "optical_frequencies_at_gamma_cm-1": [40, 40, 53, 73, 107, 108, 130, 140, 147, 178, 179, 187, 215, 254, 258, 273, 280, 301, 394, 435, 483], "highest_longitudinal_frequency_at_gamma_cm-1": 501, "frequencies_at_zone_boundary_cm-1": {"q = (1, 0, 0)": [33, 34, 42, 57, 59, 68, 98, 99, 115, 135, 156, 159, 170, 170, 187, 208, 250, 256, 274, 280, 296, 403, 443, 496], "q = (1, 0, 1/2)": [34, 41, 50, 64, 67, 77, 92, 94, 119, 133, 142, 161, 171, 174, 187, 207, 250, 262, 280, 283, 290, 400, 443, 493], "q = (1/2, 1/2, 0)": [34, 41, 49, 63, 68, 78, 91, 99, 114, 139, 144, 150, 168, 177, 187, 207, 253, 264, 272, 278, 301, 396, 455, 484], "q = (0, 0, 1/2)": [35, 41, 47, 59, 73, 80, 92, 103, 107, 138, 149, 158, 163, 166, 187, 214, 253, 259, 274, 277, 302, 412, 442, 484], "q = (1/2, 1/2, 1/2)": [36, 37, 38, 47, 59, 72, 88, 92, 127, 139, 147, 162, 164, 175, 186, 206, 250, 256, 275, 282, 303, 406, 445, 498]}, "dispersion_cm-1": {"(ζ, 0, 0)": {"ζ = 0": [0, 0, 0, 40, 40, 55, 73, 107, 108, 133, 140, 150, 179, 179, 187, 215, 258, 258, 274, 280, 301, 397, 435, 492], "ζ = 1/4*": [17, 17, 29, 41, 42, 59, 72, 105, 108, 135, 143, 151, 178, 178, 187, 214, 254, 260, 274, 280, 300, 398, 436, 493], "ζ = 1/2*": [28, 28, 40, 48, 49, 69, 77, 103, 107, 137, 148, 153, 175, 176, 187, 211, 252, 260, 274, 279, 298, 400, 439, 494], "ζ = 3/4*": [32, 33, 42, 55, 56, 68, 95, 100, 109, 137, 153, 157, 171, 173, 187, 209, 250, 258, 274, 279, 297, 402, 442, 495], "ζ = 1": [33, 34, 42, 57, 59, 68, 98, 99, 115, 135, 156, 159, 170, 170, 187, 208, 250, 256, 274, 280, 296, 403, 443, 496]}, "(0, ζ, 0)": {"ζ = 0": [0, 0, 0, 40, 43, 53, 73, 107, 108, 130, 147, 152, 178, 179, 187, 215, 254, 260, 273, 280, 303, 394, 457, 483], "ζ = 1/4*": [28, 32, 44, 47, 61, 66, 76, 102, 105, 134, 148, 150, 176, 178, 187, 209, 254, 262, 275, 278, 303, 395, 458, 482], "ζ = 1/2*": [34, 43, 48, 62, 71, 78, 94, 97, 110, 139, 146, 148, 170, 178, 186, 206, 254, 263, 273, 276, 301, 397, 456, 484], "ζ = 3/4*": [38, 42, 42, 61, 64, 70, 97, 98, 118, 136, 152, 156, 169, 174, 186, 207, 251, 259, 275, 276, 298, 401, 449, 490], "ζ = 1": [33, 34, 42, 57, 59, 68, 98, 99, 115, 135, 156, 159, 170, 170, 187, 208, 250, 256, 274, 280, 296, 403, 443, 496]}, "(0, 0, ζ)": {"ζ = 0": [0, 0, 0, 40, 42, 53, 73, 107, 108, 135, 140, 153, 178, 179, 187, 215, 258, 260, 273, 280, 301, 412, 435, 485], "ζ = 1/8*": [17, 22, 31, 42, 45, 57, 73, 105, 108, 136, 142, 153, 177, 178, 187, 214, 254, 263, 274, 279, 301, 412, 436, 485], "ζ = 1/4*": [28, 36, 42, 49, 59, 74, 75, 101, 106, 138, 145, 153, 172, 174, 187, 214, 252, 263, 274, 277, 301, 412, 439, 485], "ζ = 3/8*": [33, 40, 45, 56, 70, 77, 93, 99, 105, 138, 148, 155, 166, 168, 187, 214, 252, 261, 274, 277, 302, 412, 441, 484], "ζ = 1/2": [35, 41, 47, 59, 73, 80, 92, 103, 107, 138, 149, 158, 163, 166, 187, 214, 253, 259, 274, 277, 302, 412, 442, 484]}}, "density_of_states": {"bin_width_cm-1": 25, "percent_of_modes": [0, 13, 10, 9, 5, 8, 11, 6, 4, 1, 10, 8, 2, 0, 0, 1, 3, 3, 1, 4]}, "mean_frequency_cm-1": 187, "mean_frequency_by_element_cm-1": {"Cu": 112, "Hg": 58, "Si": 359, "Se": 159, "S": 269}, "debye_temperature_of_the_mean_frequency_K": 359, "widest_gap_cm-1": 89, "branch_groups": [{"branches": 15, "range_cm-1": [0, 187], "kinetic_energy_percent": {"Cu": 37, "Se": 35, "Hg": 20}}, {"branches": 1, "range_cm-1": [206, 215], "kinetic_energy_percent": {"S": 42, "Si": 21, "Se": 20, "Cu": 15}}, {"branches": 2, "range_cm-1": [246, 264], "kinetic_energy_percent": {"S": 85}}, {"branches": 2, "range_cm-1": [272, 283], "kinetic_energy_percent": {"S": 76, "Se": 10}}, {"branches": 1, "range_cm-1": [290, 305], "kinetic_energy_percent": {"S": 73, "Si": 13, "Se": 10}}, {"branches": 1, "range_cm-1": [394, 412], "kinetic_energy_percent": {"Si": 83, "Se": 14}}, {"branches": 1, "range_cm-1": [435, 458], "kinetic_energy_percent": {"Si": 59, "S": 39}}, {"branches": 1, "range_cm-1": [482, 501], "kinetic_energy_percent": {"Si": 62, "S": 37}}], "zero_point_energy_meV_per_atom": 34.8, "vibrational_free_energy_meV_per_atom": {"50 K": 34, "100 K": 29, "200 K": 7, "298 K": -24, "600 K": -163, "1000 K": -406}, "vibrational_entropy_J_per_K_mol_atoms": {"50 K": 5.8, "100 K": 13.9, "200 K": 26.4, "298 K": 35.2, "600 K": 51.8, "1000 K": 64.3}, "isochoric_heat_capacity_J_per_K_mol_atoms": {"50 K": 8.4, "100 K": 15.0, "200 K": 20.8, "298 K": 22.8, "600 K": 24.4, "1000 K": 24.7}, "isochoric_specific_heat_at_298_K_J_per_g_K": 0.316, "mean_on_site_force_constant_N_per_m": {"Cu": 59, "Hg": 65, "Si": 242, "Se": 142, "S": 155}, "rms_displacement_along_one_axis_at_298_K_Å": {"Cu": 0.133, "Hg": 0.145, "Si": 0.088, "Se": 0.1, "S": 0.1}, "rms_displacement_along_one_axis_at_0_K_Å": {"Cu": 0.055, "Hg": 0.044, "Si": 0.048, "Se": 0.042, "S": 0.05}, "rms_displacement_by_axis_at_298_K_Å": {"Cu": {"a": 0.133, "b": 0.131, "c": 0.132}, "Hg": {"a": 0.147, "b": 0.139, "c": 0.14}, "Si": {"a": 0.088, "b": 0.088, "c": 0.088}, "Se": {"a": 0.106, "b": 0.1, "c": 0.099}, "S": {"a": 0.093, "b": 0.099, "c": 0.1}}}, "structure": {"cell": {"a": 11.9, "b": 5.605, "c": 5.613, "beta": 117.3}, "sites": [["Cu", "4c", 0.2502, 0, 0.2799], ["Hg", "2a", 0, 0.506, 0], ["Si", "2b", 0, 0.0208, 0.5], ["Se", "4c", 0.1362, 0.79, 0.8533], ["S", "4c", 0.1277, 0.2273, 0.4072]], "relaxed_in": "r²SCAN", "starting_structure": "a calculated one from the Open Quantum Materials Database"}, "ground_state": {"method": "r²SCAN", "program": "dft", "energy_above_hull_meV_per_atom": 21, "magnetic_order": "none"}, "notes_on_the_results": {"notes": ["For the interpolation, each force constant, apart from the dipoles' part, which is summed by Ewald's method, is shared among its pair's periodic images, with weights that fall as the seventh power of their distance, and the shares are then adjusted to meet Born and Huang's conditions of rotational invariance and zero stress. That leaves the modes at the superlattice's own wavevectors as they were calculated.", "The zone's boundary is listed only where a wave doubles the cell. The softest mode there has 82% of its kinetic energy on Hg, and moves the atoms mostly along c. Hg moves furthest.", "The dispersion's lines are in the reciprocal axes of the conventional cell, and run from Γ up to the wave that doubles the primitive cell. A point with * is interpolated, which is least sure for the lowest branches, and can make a real mode imaginary, or an imaginary one real. At ζ = 0 the longitudinal modes have their shift for that direction."]}, "run_times": {"this_property": ["r²SCAN single point (8 atoms, 384 k-points): 63 s on 4 vCPUs (AMD EPYC).", "r²SCAN single point, 113 runs: from 18 s (8 atoms, 384 k-points) to 72 s (16 atoms, 192 k-points) on 16 vCPUs, summing to 77 min.", "r²SCAN DFPT permittivity and Born charges with their ground state (8 atoms, 240 k-points, further k-points of its own for the field's response): 98 s on 16 vCPUs (AMD EPYC).", "phonopy, phonon spectrum and thermal properties from given force constants (8 atoms): 4 s on 4 vCPUs (AMD EPYC).", "phonopy, phonon spectrum and thermal properties from given force constants (8 atoms): 16 s on 1 vCPU (Intel Xeon).", "phonopy, phonon density of states from given force constants (8 atoms): 7 s on 1 vCPU (Intel Xeon).", "phonopy, phonon dispersion from given force constants (8 atoms): 1 s on 1 vCPU (Intel Xeon).", "Together these used 21 vCPU-hours."]}}